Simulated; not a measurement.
{"material": "amorphous Si₄₀N₃₅H₂₅ at 2.564 g/cm³", "nominal_atomic_percent": {"H": 25.0, "N": 35.0, "Si": 40.0}, "how_its_cells_were_made": "Learned potentials (NEPs) cooled 6 melts of about 120 atoms (starting temperature 3500 to 4000 K) at 7.7 to 130 K/ps, at the stated density. Of several coolings of each, the amorphous one of lowest energy was annealed by the learned potential PET-MAD. The amorphous ones were 1 from NEP89 and 5 from the NEP fitted to PBEsol. VASP, in r²SCAN+rVV10 without spin, then relaxed each glass's atoms at 0 K. Springs hindered gas molecules from forming while it was hot. The density is an input. So fast a quench leaves far more dangling bonds than a real film has, and the composition may really crystallise or unmix.", "cell": "Number 1 of 6. One cell's values scatter about the glass's.", "atoms_in_the_cell": {"H": 30, "N": 42, "Si": 48}, "structure": {"method": "A learned potential's quench, last relaxed in r²SCAN+rVV10 by our DFT code.", "cubic_cell_side_angstrom": 10.84, "positions_angstrom": {"H": [[4.41, 0.33, 3.35], [5.29, 9.14, 3.14], [10.01, 6.3, 5.65], [8.14, 6.61, 6.73], [7.11, 9.36, 4.54], [4.94, 10.73, 1.28], [2.95, 9.71, 5.16], [7.71, 10.7, 10.21], [0.97, 10.15, 6.6], [0.42, 10.53, 3.84], [3.19, 9.89, 2.4], [0.03, 3.78, 0.84], [7.0, 1.97, 1.18], [3.38, 5.05, 0.63], [3.5, 0.46, 0.84], [9.61, 6.24, 3.54], [7.57, 7.03, 2.74], [6.51, 9.66, 8.74], [1.97, 5.82, 2.41], [2.93, 3.04, 10.65], [5.03, 5.46, 10.23], [0.66, 5.45, 4.23], [5.14, 3.53, 4.14], [6.21, 6.57, 0.84], [10.05, 5.13, 7.96], [7.11, 3.96, 4.2], [5.31, 6.8, 2.42], [9.76, 0.19, 6.34], [2.33, 0.97, 3.52], [5.75, 9.01, 6.3]], "N": [[7.35, 0.1, 7.02], [4.41, 0.26, 7.21], [5.49, 6.79, 4.99], [7.34, 10.38, 2.01], [8.68, 6.99, 9.11], [0.99, 8.57, 2.21], [9.09, 2.38, 4.86], [3.31, 3.06, 2.31], [6.66, 2.72, 6.38], [2.75, 4.03, 4.93], [9.02, 5.82, 1.05], [8.89, 3.62, 10.16], [2.33, 7.12, 9.34], [5.9, 7.26, 7.88], [4.13, 9.26, 9.35], [1.93, 5.25, 7.34], [6.69, 1.53, 3.77], [0.65, 3.08, 8.81], [10.0, 1.16, 10.18], [9.06, 8.65, 6.06], [10.65, 7.7, 10.45], [3.14, 2.72, 7.34], [7.15, 4.76, 8.22], [8.1, 8.31, 0.58], [9.33, 1.39, 2.28], [3.21, 7.62, 3.71], [0.39, 7.62, 7.57], [1.72, 9.65, 10.64], [8.85, 3.93, 2.5], [3.2, 7.49, 6.57], [4.69, 4.99, 6.84], [6.73, 2.16, 9.12], [3.27, 7.67, 0.92], [0.22, 3.67, 6.14], [0.83, 8.22, 4.95], [9.49, 9.63, 8.59], [2.62, 0.93, 9.35], [0.62, 2.95, 3.44], [9.93, 10.05, 0.79], [9.32, 8.85, 3.32], [9.14, 2.17, 7.68], [1.18, 1.28, 1.22]], "Si": [[4.81, 6.72, 6.59], [9.14, 10.53, 10.0], [9.44, 4.2, 0.85], [1.04, 4.1, 4.69], [7.14, 6.03, 4.91], [9.75, 2.73, 3.3], [9.01, 7.04, 10.8], [5.69, 8.49, 9.09], [7.56, 1.19, 2.31], [3.5, 1.4, 6.19], [10.37, 0.96, 1.01], [2.92, 8.43, 10.22], [9.89, 2.56, 9.21], [10.48, 7.65, 6.03], [1.9, 2.07, 2.64], [5.77, 9.66, 1.84], [6.37, 7.99, 0.41], [10.07, 8.01, 8.76], [7.22, 3.79, 9.66], [2.74, 8.5, 2.33], [2.01, 6.91, 7.71], [8.44, 5.68, 2.82], [8.64, 9.32, 1.83], [0.47, 4.43, 7.69], [7.4, 2.68, 4.81], [5.77, 4.64, 0.43], [3.17, 4.27, 6.63], [2.42, 6.09, 1.03], [8.86, 10.08, 6.99], [0.15, 9.08, 3.62], [5.78, 10.48, 6.32], [0.99, 6.11, 10.11], [1.83, 1.94, 8.21], [5.2, 0.89, 4.46], [0.46, 8.94, 0.64], [8.15, 8.28, 4.57], [2.58, 8.28, 5.16], [7.47, 6.42, 8.03], [5.43, 1.59, 10.11], [4.11, 3.1, 0.71], [4.1, 0.1, 8.88], [6.35, 4.41, 6.71], [4.51, 6.47, 3.6], [3.89, 4.14, 3.62], [7.45, 1.75, 7.58], [10.16, 2.21, 6.2], [2.23, 0.44, 0.1], [1.19, 0.75, 6.33]]}}, "density": {"method": "It's an input.", "g_per_cm3": 2.56}, "pressure": {"method": "The static pressure at that density, in r²SCAN+rVV10 by our DFT code.", "known_error": "It was within 1.5 GPa of VASP's in 19 films. It depends on the quench, and isn't a prediction of a deposited film's stress.", "gpa": 3.5}, "thermal_conductivity": {"method": "Calculated by the harmonic theory of Allen and Feldman, in r²SCAN+rVV10 without spin, by our plane-wave PAW DFT code. That relaxed the cell's atoms again at its volume, to 0.003 eV/Å, and found its force constants by perturbation theory, at 500 eV and the k-point (¼, ¼, ¼). They were interpolated to 4×4×4 wavevectors, with the long-ranged forces of the Born charges. A mode's diffusivity sums its couplings to the others by the heat flux, and we gave that sum's delta function a Gaussian's standard deviation of 1.7 meV, which is four spacings of the lower half of the modes. The modes have Bose–Einstein statistics, and the structure is frozen at every temperature. Anharmonicity, the long free paths of sound waves, any electrons' heat and a film's interfaces are left out.", "known_error": "It failed its check, and can read far too low. For 17 films of silicon nitride, silicon and carbon at room temperature, it gave a median 0.7 of the measured value, and 0.4 to 1.0 for eight in ten. It told them apart no better than one constant does. Hydrogenated silicon came out at a third of the measured value, and a bulk diamond-like carbon at under a tenth. Three carbon films read 0.8 to 1.5 at room temperature, and 0.4 to 0.9 at 100 K.", "cautions": ["Some of these results are doubtful; see the notes after them."], "at_300_k_w_per_m_k": 0.973, "along_x_y_and_z_at_300_k_w_per_m_k": [0.966, 0.858, 1.1], "by_temperature_w_per_m_k": {"100 K": 0.408, "150 K": 0.615, "200 K": 0.768, "250 K": 0.884, "300 K": 0.973, "400 K": 1.1, "500 K": 1.17, "600 K": 1.22}, "notes_on_the_results": {"cautions": ["In this cell, halving or doubling the Gaussian changes the value at 100 K by 11%."]}}, "dielectric_response": {"method": "Perturbation theory in r²SCAN+rVV10 by our DFT code, on a shifted 2×2×2 mesh, with the ions' part from the harmonic modes at Γ. One soft mode can dominate that part in a cell.", "known_error": "These weren't checked against measurements, and defect levels in a quenched cell's gap can inflate them. In 16 cells the electronic constant was a median 7% above that of a method in VASP, and the static one 11%.", "electronic_dielectric_constant": 5.25, "static_dielectric_constant": 9.33, "mean_born_charges_e": {"H": -0.52, "N": -2.67, "Si": 2.66}}, "run_times": ["r²SCAN+rVV10 relaxation, perturbation theory with a field and Allen–Feldman sums in our DFT code (120 atoms): 873 s on 16 vCPUs (AMD EPYC)."]}